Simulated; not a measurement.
{"formula": "BAs", "space_group": "F-43m", "property": "the optical frequencies, with the atoms that move in each", "method": {"name": "lattice dynamics at Γ, starting from the crystal as relaxed in BEEF-vdW", "program": "VASP 6.6.1", "run_in": "BEEF-vdW", "as_run": ["VASP calculated the vibrations at Γ from displacements in BEEF-vdW, for the relaxed crystal."], "in_general": "The harmonic frequencies at the zone centre of the primitive cell are calculated in the ground state's own method and magnetic order, for a metal or an insulator. They leave out the longitudinal shift, anharmonicity and the rest of the zone, so they can't show that a crystal is stable. Against 15 or more crystals' measurements, r²SCAN's and HSE06's highest frequency was typically 2 or 3% off, more if soft. Our DFT code gives the force constants, or VASP the forces on displaced atoms, from which our own scripts take them. The scripts impose the crystal's symmetry and the acoustic sum rule, and find the modes."}, "notes": ["VASP calculated the vibrations at Γ from displacements in BEEF-vdW, for the relaxed crystal."], "structure": {"cell": {"a": 4.824}, "sites": [["B", "4a", 0, 0, 0], ["As", "4c", 0.25, 0.25, 0.25]], "relaxed_in": "BEEF-vdW", "starting_structure": "a measured one from the Crystallography Open Database"}, "values": {"lowest_optical_vibration_at_Γ_in_cm⁻¹": 676, "highest_vibration_at_Γ_without_the_longitudinal_shift_in_cm⁻¹": 676}, "notes_on_the_results": {"notes": ["Optical vibrations at Γ in cm⁻¹: 676 (×3). Its kinetic energy is 87% B and 13% As. In a polar crystal these are the transverse frequencies.", "Each element's frequency in cm⁻¹, if one of its atoms moved in every primitive cell, all in step, with the other atoms held, as a root mean square over sites and directions: B 632 and As 240. That leaves out the forces between an atom and its own copies, the nearest 3.4 Å away, so an atom that moved alone could be far faster. The root mean square of all the frequencies at Γ, with the three acoustic ones as zero, is 478 cm⁻¹."]}, "run_times": {"this_calculation": ["VASP, BEEF-vdW forces in one displaced cell for Γ phonons, 2 runs (2 atoms, 7×7×7 k-mesh): 14 to 17 s each on 16 vCPUs (Intel Xeon)."]}}